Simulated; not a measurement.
{"formula": "MgPtZn2", "space_group": "Pmmn", "property": "orbital make-up of the electronic states", "method": {"name": "r²SCAN, with Löwdin's projections of the states", "program": "our DFT code", "known_error": "In our tests on 61 crystals, our DFT code and VASP agreed within 0.05 eV on a centre and 1 point on a share nine times in ten, but another choice of orbitals often changes a share by 10 to 60% of itself, and typically moves a centre by 0.1 eV, or by 0.3 for an early metal's d and 0.7 for a metal's p."}, "notes": ["Our DFT code projects the states on free atoms' orbitals, made orthogonal by Löwdin's method, and our own script averages over energy, so counts and shares are approximate.", "A shell's centre is the mean energy of the middle 80% of its filled states, over all its element's atoms, and its marks are the means around their 10% and 90% points. Its count includes its share of the bonds, so a formally empty shell has one too.", "In our tests against measurement (in arXiv:1505.05245 and arXiv:2007.11150), r²SCAN put the d states of Zn and Cd 1.6 to 3.2 eV too high.", "Energies are from the Fermi level, and states are counted down to −12 eV, or −17 for Zn 3d. A shell may have gaps between its marks, so its centre is a mean and needn't be a level. Weight in a distant band can pull a mark far out, and the centre too.", "Densities of states are of both spins, and are converged to about 5%, except beside narrow peaks and in dips. Those at the Fermi level are averaged over about 0.1 eV, so beside a steep edge they take in its tail.", "These states are calculated without spin–orbit coupling, which would split Pt 5d."], "caution": "Some of these results are doubtful; see the notes after them.", "structure": {"origin_choice": 2, "cell": {"a": 4.474, "b": 5.53, "c": 4.805}, "sites": [["Mg", "2a", 0.25, 0.25, 0.1413], ["Pt", "2b", 0.25, 0.75, 0.1853], ["Zn", "4e", 0.25, 0.5059, 0.6648]], "relaxed_in": "r²SCAN", "starting_structure": "a calculated one from the Open Quantum Materials Database"}, "values": {"filled_shells": {"Pt 5d": {"electrons_per_atom": 9.4, "centre_eV": -3.61, "lower_mark_eV": -5.5, "upper_mark_eV": -2.3}, "Zn 3d": {"electrons_per_atom": 10.0, "centre_eV": -7.7, "lower_mark_eV": -8.1, "upper_mark_eV": -7.2}}, "states_at_the_fermi_level_per_eV_per_atom": 0.28, "mean_states_per_eV_per_atom_in_ranges_from_the_fermi_level": {"−1.5 to 0 eV": 0.31, "−0.3 to 0 eV": 0.3, "0 to 0.3 eV": 0.27, "0 to 1.5 eV": 0.24}, "shares_at_the_fermi_level_percent": {"Pt 5d": 17, "Zn 3d": 1, "the rest": 82}, "states_at_the_fermi_level_per_eV_per_atom_of_its_element": {"Pt 5d": 0.19, "Zn 3d": 0.006}}, "ground_state": {"method": "r²SCAN", "program": "our DFT code", "energy_above_hull_meV_per_atom": 22, "magnetic_order": "none"}, "notes_on_the_results": {"notes": ["Within 1.5 eV of the Fermi level the density of states, per eV and atom and averaged over about 0.1 eV, is highest (0.32) at −0.90 eV. Within 1.5 eV of the Fermi level it is lowest (0.20) at +0.95 eV.", "The rest of the states lies in shells that aren't named, such as most elements' outer s, or in no orbital, as between the atoms. At the Fermi level it is so large that the named shells are a poor description. Most metals' empty p shells aren't projected on, so their neighbours' counts and shares take in part of that weight.", "The remaining notes are on the crystal's structure and ground state.", "Another structure of this formula, one from OQMD in space group I4/mmm, lies 18 meV per atom below the crystal."]}, "run_times": {"this_property": ["Our DFT code, r²SCAN single point with density of states (8 atoms, 448 k-points, 2,520-point k-mesh for the density of states): 19 s on 16 vCPUs (AMD EPYC)."]}}